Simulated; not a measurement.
{"formula": "V6O13", "space_group": "Fmmm", "property": "surface energy and work function", "of": {"face": "(0 1 2)", "termination": "0.5 O (out of VO), with V at 0.08 Å beneath it as cut"}, "method": {"name": "r²SCAN on a slab", "program": "dft", "known_error": "In our r²SCAN tests on four faces of Fe and Ni, work functions were 0.25 to 1.0 eV too low, and Fe's mean surface energy matched measurement; other magnets' are untested."}, "notes": ["The slab was started in the crystal's magnetic order, and no other was tried at the face.", "The surface stress is rough: in our test on one face of a metal, it went from 0.8 to 1.9 N/m with the mesh and the thickness.", "The moments are sizes, for each element's outermost atoms, however deep those lie. Each is within a sphere whose radius is about 0.4 of its atom's shortest bond, so a change in that bond at the face changes the value by that alone.", "The cut shares one plane's atoms unevenly between the two sides, and a face that ends in a whole plane can have very different values.", "The cut breaks 12.4 V–O (1.64 to 1.96 Å) bonds per nm², for the two new faces together.", "The slab's atoms weren't shaken in DFT, so any distortion that orders the orbitals at the face may have been missed. In our tests with a U on six faces whose ions have a choice of orbitals, shaking lowered two surface energies, by 12 and 23%.", "The slab is bare and stoichiometric. A learned potential (PET-OMat) chose its cut and starting positions, from which r²SCAN relaxed it, with its middle held. A reconstruction may have been missed, and no other thickness was tried.", "The remaining notes are on the crystal's structure and ground state.", "A real form can lie above another if it is made at high pressure or temperature. DFT can also misrank two forms, as r²SCAN puts rutile above anatase, and hcp Co above bcc.", "Without a U, r²SCAN can turn an insulating oxide or halide with moments into a metal.", "r²SCAN can give a metal moments that are too large, or that the real one lacks, and can choose the wrong order."], "caution": "Some of these results are doubtful; see the notes after them.", "values": {"surface_energy_J_per_m2": 1.36, "work_function_eV": 5.51, "tensile_surface_stress_averaged_over_directions_N_per_m": 0.6, "outer_atoms_move_out_from_slab_middle_A": {"O": 0.13}, "moment_within_spheres_of_topmost_atoms_μB": {"V": 1.53}, "their_moment_within_spheres_in_the_crystal_μB": {"V": 0.44}}, "structure": {"cell": {"a": 3.672, "b": 11.813, "c": 19.821}, "sites": [["V", "8h", 0, 0.1483, 0], ["V", "16m", 0, 0.147, 0.1818], ["O", "4a", 0, 0, 0], ["O", "8h", 0, 0.3214, 0], ["O", "8i", 0, 0, 0.1968], ["O", "16m", 0, 0.1517, 0.099], ["O", "16m", 0, 0.1766, 0.2985]], "relaxed_in": "r²SCAN", "starting_structure": "a calculated one from the Materials Project", "slab": {"atoms": 114, "thickness_A": 11.4, "surface_cell": {"a": 3.67, "b": 30.84, "gamma": 90.0}}}, "ground_state": {"method": "r²SCAN", "program": "dft", "energy_above_hull_meV_per_atom": 11, "magnetic_order": "antiferromagnetic", "kind_of_order_is_decided_in_this_method": false}, "notes_on_the_results": {"notes": ["Relaxed in a learned potential, the crystal itself gains a little by distorting, which may have lowered this surface energy by up to 0.08 J/m².", "In r²SCAN+U (U = 1 eV on V) the crystal is a metal. Here it's relaxed and cut without the U, which our slabs keep only for closed shells, or for magnets with a clear gap. The slab's d or f electrons may still have settled in other orbitals than the crystal's, which isn't checked directly.", "Another cut of this face gives 1.26 J/m².", "The remaining notes are on the crystal's structure and ground state.", "The crystal lies 11 meV per atom above another structure of this formula, one from the Materials Project in space group C2/m.", "The magnetic order is undecided, since the lowest states are too close to rank with confidence."]}, "run_times": {"this_property": ["The learned potential PET-OMat, first guess at the structure, which DFT may not use (38 atoms): 8 s on 4 vCPUs (Intel Xeon).", "The learned potential PET-OMat, screening and relaxations of candidate slabs, 8 runs: from 8 s (at most 96 atoms) to 9.0 min (at most 170 atoms, 8 faces) on 16 vCPUs (AMD EPYC), summing to 28 min.", "r²SCAN relaxation in a fixed cell, 5 runs (spin-polarised, cell with vacuum): from 5.7 min (152 atoms, 10 k-points, 10 steps) to 13 min (152 atoms, 12 k-points, 15 steps) on 32 vCPUs (AMD EPYC), summing to 47 min.", "r²SCAN relaxation in a fixed cell (114 atoms, 20 k-points, spin-polarised, cell with vacuum, 8 steps): 3.7 min on 16 vCPUs (AMD EPYC).", "r²SCAN single point, 6 runs (spin-polarised): from 5.8 min (152 atoms, 27 k-points, cell with vacuum) to 35 min (152 atoms, 30 k-points, cell with vacuum) on 32 vCPUs, summing to 83 min.", "r²SCAN single point, 3 runs (spin-polarised): from 4.0 min (38 atoms, 540 k-points) to 8.4 min (38 atoms, 690 k-points) on 16 vCPUs (AMD EPYC), summing to 18 min.", "Together these used 82 vCPU-hours.", "These runs were for 6 cuts of its faces together."]}}